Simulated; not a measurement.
{"formula": "Ba3SnSb2O9", "space_group": "P-3m1", "property": "optical response and colour of a metal", "method": {"name": "r²SCAN", "program": "dft", "known_error": "In our tests on 21 metals, its reflectance near 633 nm missed the measured one by 4 percentage points in the median, but by 19 to 28 in copper, TiN and AuAl₂, and in an earlier test by 38 in VN."}, "notes": ["The spectrum is that of independent particles, without local fields or spin–orbit coupling. The free electrons' damping isn't calculated, but taken as 0.1 eV. The transitions between bands are smeared by 0.1 eV, and their lifetimes, which would smooth peaks and dips, are left out.", "A reflectance is a flat surface's at normal incidence, and the colour is that of its mirror reflection in daylight. They and ε are means over polarisations. The film is free-standing and has that mean ε, and the sunlight is AM1.5G. The sphere is far smaller than the wavelength, and a value for a range is a mean over photon energy. The dip is the lowest clear local minimum from 390 to 750 nm, and its place is only rough.", "The lowest plasmon is taken as the first energy at which ε₁ rises through zero with an ε₂ under 2, or under 5 if that zero is sharp. The strongest peak of energy loss can lie far higher."], "caution": "The crystal's structure or ground state is in some doubt; see the notes after the results.", "values": {"unscreened_plasma_energy_of_free_electrons_eV": 2.53, "least_unscreened_plasma_energy_over_polarisations_eV": 2.45, "polarisation_of_plasmon_and_onset": "none, as they are those of the mean ε", "lowest_plasmon_eV": 1.8, "interband_onset_eV": 0.32, "width_of_clear_window_above_plasmon_eV": 0.0, "reflectance_percent": {"450 nm": 4, "550 nm": 5, "633 nm": 12, "650 nm": 12}, "permittivity_at_633_nm": {"ε1": 0.53, "ε2": 1.5}, "dip_in_reflectance": {"wavelength_nm": 500, "reflectance_percent": 3}, "interband_ε2": {"0.5 eV": 16, "0.75 eV": 33, "1 eV": 9.4, "1.25 eV": 2.9, "1.5 eV": 1.2, "2 eV": 1.4, "3 eV": 0.28, "5 eV": 0.91}, "colour_CIELAB": {"L*": 30, "a*": 18, "b*": 10, "C*": 20}, "sunlight_absorbed_by_an_opaque_piece_percent": 61, "daylight_through_a_10_nm_film_percent": 89, "width_of_hyperbolic_range_eV": 0.0, "absorption_of_a_small_sphere_in_water_um2_per_um3": {"400 to 700 nm": 9.2, "700 to 1350 nm": 33}, "mean_interband_ε2_from_800_to_2500_nm": 14}, "structure": {"cell": {"a": 5.944, "c": 7.283}, "sites": [["Ba", "1a", 0, 0, 0], ["Ba", "2d", "1/3", "2/3", 0.3334], ["Sn", "1b", 0, 0, 0.5], ["Sb", "2d", "1/3", "2/3", 0.8305], ["O", "3e", 0.5, 0, 0], ["O", "6i", 0.1669, 0.8331, 0.6649]], "relaxed_in": "r²SCAN", "starting_structure": "a calculated one from the Alexandria database"}, "ground_state": {"method": "r²SCAN", "program": "dft", "energy_above_hull_meV_per_atom": 72, "magnetic_order": "none"}, "notes_on_the_results": {"notes": ["The free electrons' plasma energy is 2.53 eV (2.5 across c and 2.7 along c). The mean ε₁ first rises through zero at 0.44 eV, but with an ε₂ of 16 that is too damped to count as a plasmon. The lowest zero that is sharp, or has little loss, is the plasmon at 1.80 eV. By axis, the lowest plasmons are: 1.78 eV (a zero at 0.41 eV is too damped) across c and 1.85 eV (a zero at 0.56 eV is too damped) along c.", "Up to 8 eV, the mean ε₂ of the transitions between bands has local peaks of 36 at 0.7 eV, 1.4 at 2.0 eV and 1.4 at 4.4 eV. It first reaches 1 at 0.32 eV. It is over 1 at the plasmon, so no clear window, in which it would stay under 1, opens there.", "At 633 nm, depending on the polarisation, it reflects 10% across c and 15% along c, a contrast of 6 points by the unrounded values.", "Between 0.5 and 5 eV, a small sphere of it in water absorbs with its most prominent peak at 1.47 eV, where its cross-section for each volume is 107 μm² per μm³ and ε is −3.3 + 1.2i. The sphere's plasmon needs ε₁ near −3.5 and a small ε₂.", "From 0.42 eV to 0.56 eV, ε₁ is negative for one polarisation and positive for another, and that is the widest of several such stretches. But to count as hyperbolic it has to be larger in size than ε₂ in both, and no such range is 0.05 eV wide. Within that stretch it comes nearest at 0.48 eV, where ε is 12 + 22i across c and −7.4 + 12i along c.", "The remaining notes are on the crystal's structure and ground state.", "By the formula's charges, its Sb has a partly filled s shell, so in the real crystal those ions may split into two valences and open a gap. In our tests BaBiO₃, SrBiO₃ and BiO₂ were metals with one Bi site, but had gaps in lower forms with two."]}, "run_times": {"this_property": ["r²SCAN single point with independent-particle optics (15 atoms, 288 k-points, 83 empty bands, k·p interpolation between the k-points): 26 min on 4 vCPUs (AMD EPYC)."]}}